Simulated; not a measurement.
{"formula": "AuBe12", "space_group": "I4/mmm", "property": "surface energy and work function", "of": {"face": "(1 0 1)", "terminations": ["Be, with Be at 0.32 Å and 4 Be at 0.86 Å beneath it as cut", "AuBe4, with Be at 0.98 Å beneath it as cut"]}, "method": {"name": "r²SCAN on a slab", "program": "dft", "known_error": "In our r²SCAN tests, work functions were 0.2 eV too low on average and up to 0.7 (37 faces of 16 crystals), and five elements' mean surface energies within 21% of measurement; compounds' are untested."}, "notes": ["The surface stress is rough: in our test on one face of a metal, it went from 0.8 to 1.9 N/m with the mesh and the thickness.", "The cut breaks 64.5 Be–Be (2.12 to 2.62 Å) and 22.6 Au–Be (2.58 to 2.80 Å) bonds per nm², for the two new faces together.", "The slab's two sides differ, so its energy and stress are their means, and any pair of numbers is in the order of the terminations.", "The slab is bare and stoichiometric. A learned potential (PET-OMat) chose its cut and starting positions, from which r²SCAN relaxed it, with its middle held. A reconstruction may have been missed, and no other thickness was tried.", "The values leave out spin–orbit coupling."], "caution": "Some of these results are doubtful; see the notes after them.", "values": {"mean_surface_energy_J_per_m2": 1.2, "work_function_eV": [4.53, 4.76], "mean_tensile_surface_stress_averaged_over_directions_N_per_m": 2.2, "outer_atoms_move_out_from_slab_middle_A": [{"Be": -0.52}, {"Au": -0.29, "Be": {"least": -0.14, "greatest": 0.1}}]}, "structure": {"cell": {"a": 7.322, "c": 4.26}, "sites": [["Au", "2a", 0, 0, 0], ["Be", "8f", 0.25, 0.25, 0.25], ["Be", "8i", 0.352, 0, 0], ["Be", "8j", 0.2661, 0.5, 0]], "relaxed_in": "r²SCAN", "starting_structure": "a calculated one from the Materials Project", "slab": {"atoms": 39, "thickness_A": 11.0, "surface_cell": {"a": 5.6, "b": 5.6, "gamma": 81.7}}}, "ground_state": {"method": "r²SCAN", "program": "dft", "energy_above_hull_meV_per_atom": 128, "magnetic_order": "none"}, "notes_on_the_results": {"notes": ["Relaxing forms new Be–Be bonds of 2.30 Å in place of severed ones.", "It moves Be atoms by up to 1.2 Å, so the values are of a face that has rearranged, and may no longer end as it was cut."]}, "run_times": {"this_property": ["The learned potential PET-OMat, first guess at the structure, which DFT may not use (13 atoms): 8 s on 4 vCPUs (Intel Xeon).", "The learned potential PET-OMat, screening and relaxations of candidate slabs, 3 runs (at most 112 atoms): from 2.2 min (1 face) to 4.9 min (12 faces) on 16 vCPUs, summing to 10 min.", "r²SCAN relaxation in a fixed cell, 4 runs (cell with vacuum): from 18 s (39 atoms, 45 k-points, 6 steps) to 37 s (39 atoms, 49 k-points, 6 steps) on 16 vCPUs, summing to 1.9 min.", "r²SCAN single point, 8 runs: from 7 s (13 atoms, 1,800 k-points) to 53 s (39 atoms, 100 k-points, cell with vacuum) on 16 vCPUs, summing to 2.9 min.", "Together these used 4.0 vCPU-hours.", "These runs were for 4 cuts of its faces together."]}}